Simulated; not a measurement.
{"formula": "MoAlB", "space_group": "Cmcm", "property": "core-level shift in X-ray photoemission", "of": {"line": "B 1s", "reference": "ZrB₂, in space group 191"}, "method": {"name": "r²SCAN without spin–orbit coupling, with a core electron lifted to the Fermi level on one atom in a supercell of 54 atoms, and the valence electrons relaxed (ΔSCF). Our own script subtracts the reference crystal's result", "program": "VASP 6.6.1", "known_error": "In our tests on 43 lines of metals it missed the measured shifts by 0.3 eV on average, and Pd's and Pt's in intermetallics were about 0.6 too high."}, "notes": ["A positive shift is a higher binding energy than the reference's. The initial-state part is from the level's depth in the ground state, and the screening part is positive where the hole is screened less well than in the reference. Satellites, vibrations and surfaces are left out.", "The level's depth is from the crystal's own cell, and the screening part from two runs of the supercell with the same settings, with the hole and without. There the hole's atom is a species of its own, and the others may have softer PAW files.", "The reference was calculated at its measured structure."], "structure": {"cell": {"a": 3.203, "b": 13.976, "c": 3.098}, "sites": [["Mo", "4c", 0, 0.0893, 0.25], ["Al", "4c", 0, 0.3014, 0.25], ["B", "4c", 0, 0.4664, 0.25]], "relaxed_in": "r²SCAN", "starting_structure": "a measured one from the Crystallography Open Database"}, "values": {"binding_energy_from_the_fermi_level_eV": 188.65, "binding_energy_shift_eV": 0.75, "initial_state_part_eV": 0.86, "screening_part_eV": -0.11, "counted_from": "the Fermi level", "reference_counted_from": "the Fermi level"}, "ground_state": {"method": "r²SCAN", "program": "our DFT code", "energy_above_hull_meV_per_atom": 0, "magnetic_order": "none"}, "run_times": {"this_property": ["VASP, r²SCAN ground state with its core levels, 2 runs: 29 s (3 atoms, 8,379 k-points) and 35 s (6 atoms, 1,200 k-points) on 16 vCPUs (AMD EPYC).", "VASP, r²SCAN ΔSCF core-level binding energy from a ground state and a core-hole run, 2 runs (48 k-points): 6.2 min (54 atoms) and 12 min (81 atoms) on 16 vCPUs.", "Together these used 5.2 vCPU-hours.", "Its runs, timed or not, include those on its reference."]}}